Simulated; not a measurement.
{"formula": "La3GaSe6", "space_group": "Cmc2_1", "property": "electric field gradients and quadrupole couplings", "method": {"name": "r²SCAN+rVV10", "program": "dft", "known_error": "In our tests on 74 crystals, 83 quadrupole couplings of various elements lay typically 10% from the measured ones, and within 25% four times in five, though small ones can be far off."}, "notes": ["The gradients are for atoms at rest. Vzz is the tensor's principal value of largest size. A coupling is the size of eQVzz/h, for the isotope's tabulated quadrupole moment Q (Stone, IAEA, INDC(NDS)-0833, 2021). A site's number counts its element's sites in the structure's order.", "The remaining notes are on the crystal's structure and ground state.", "The gap in r²SCAN+rVV10 is typically 20 to 30% too narrow, by our tests."], "structure": {"cell": {"a": 11.634, "b": 14.393, "c": 6.98}, "sites": [["La", "4a", 0, 0.102, 0], ["La", "8b", 0.184, 0.4004, 0.0861], ["Ga", "4a", 0, 0.3017, 0.6293], ["Se", "4a", 0, 0.282, 0.2876], ["Se", "4a", 0, 0.459, 0.7649], ["Se", "8b", 0.1611, 0.0278, 0.2933], ["Se", "8b", 0.1643, 0.2379, 0.794]], "relaxed_in": "r²SCAN+rVV10", "starting_structure": "a calculated one from the Open Quantum Materials Database"}, "values": {"sites": {"La1": {"Vzz_1e21_V_per_m2": 4.58, "asymmetry": 0.6, "isotope": "139La", "quadrupole_coupling_size_MHz": 22.8, "highest_NQR_line_MHz": 4.7}, "La2": {"Vzz_1e21_V_per_m2": -6.97, "asymmetry": 0.5, "isotope": "139La", "quadrupole_coupling_size_MHz": 34.7, "highest_NQR_line_MHz": 7.24}, "Ga": {"Vzz_1e21_V_per_m2": 2.02, "asymmetry": 0.52, "Vzz_axis": "along b", "isotope": "69Ga", "quadrupole_coupling_size_MHz": 8.37, "highest_NQR_line_MHz": 4.36}, "Se1": {"Vzz_1e21_V_per_m2": 24.8, "asymmetry": 0.11}, "Se2": {"Vzz_1e21_V_per_m2": 14.6, "asymmetry": 0.13}, "Se3": {"Vzz_1e21_V_per_m2": -2.57, "asymmetry": 0.42}, "Se4": {"Vzz_1e21_V_per_m2": 18.9, "asymmetry": 0.27}}}, "ground_state": {"method": "r²SCAN+rVV10", "program": "dft", "energy_above_hull_meV_per_atom": 20, "magnetic_order": "none"}, "notes_on_the_results": {"notes": ["By Löwdin's projections, Ga's p orbital along the axis of Vzz holds 0.57 electrons, and the two across it 0.59 each on average. These counts move charge from anions to cations, so they compare only between sites with like neighbours, and to about 0.03 electron. In our tests an imbalance of under 0.2 electron followed the gradient poorly."]}, "run_times": {"this_property": ["r²SCAN+rVV10 single point with electric field gradients (20 atoms, 64 k-points): 25 s on 16 vCPUs (AMD EPYC).", "r²SCAN+rVV10 single point (20 atoms, 64 k-points): 36 s on 16 vCPUs (AMD EPYC).", "Together these used 16 vCPU-minutes."]}}